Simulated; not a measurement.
{"series": "Knocking Si, kicked with any ligands of its own, off Si(100)-(2×1), with one H on each dimer atom, along the normal, after a modification (H replaced by I)", "what_changes": "the coverage, and with it the site", "about": "These values are gathered from the members' own records, and the series may have further members that aren't given here. A pair of members is compared in the methods that have both. The methods disagree on it if two put it in opposite orders, each by more than any stated margin, and it's otherwise too close to tell if one is within that margin. Signs are counted likewise. A percentage is null where the mean size is within the margin. Agreement between methods doesn't show that they're right.", "quantities": [{"quantity": "the least kick that takes it off, in eV", "methods_and_checks": ["Molecular dynamics in r²SCAN in VASP, on few k-points, with each threshold found to within 3%. Where surfaces are compared, each has one site, chosen for its few bonds to the host, and beside a foreign atom if any is. It needn't be the easiest site. A group's atoms all get the same velocity, and the threshold for a recoil of just one of them could be quite different. A sample was searched again in other functionals. Three thresholds in r²SCAN were checked against electron-beam damage. A threshold's largest part is the energy to free an atom, which was checked by 24 elements' cohesive energies, without zero-point or spin–orbit terms. In r²SCAN those are a mean of 0.36 eV (6%) off, and the differences between elements 0.51 eV (25%), of which 94% have the right sign. The three thresholds meet the marks that were set beforehand, but those differences miss theirs, of 20%, so a comparison between elemental solids is rough."], "members": [{"member": "none: SiH from atom 48, with 3 bonds to Si", "r²SCAN": 9.39}, {"member": "1 in the cell, or 0.8 per nm²: SiI from atom 64, with 3 bonds to Si", "note": "A weaker kick tears the group apart, so this doesn't show how strongly its leading atom is held. Its own record lists doubts.", "r²SCAN": 32.1}, {"member": "2 in the cell, or 1.7 per nm²: SiI from atom 65, with 3 bonds to Si", "note": "Si leaves. A weaker kick tears the group apart, so this doesn't show how strongly its leading atom is held. Its own record lists doubts.", "r²SCAN": 30.4}, {"member": "4 in the cell, or 3.4 per nm²: SiI from atom 64, with 3 bonds to Si", "note": "Si leaves. A weaker kick tears the group apart, so this doesn't show how strongly its leading atom is held. Its own record lists doubts.", "r²SCAN": 30.4}, {"member": "6 in the cell, or 5.1 per nm²: SiI from atom 67, with 3 bonds to Si", "note": "Si leaves. A weaker kick tears the group apart, so this doesn't show how strongly its leading atom is held. Its own record lists doubts.", "r²SCAN": 27.4}, {"member": "8 in the cell, or 6.8 per nm²: SiI from atom 64, with 3 bonds to Si", "note": "Si leaves. A weaker kick tears the group apart, so this doesn't show how strongly its leading atom is held. Its own record lists doubts.", "r²SCAN": 26.7, "PBEsol": 25.3, "RPBE": 24.5}]}, {"quantity": "the frozen removal energy, in eV", "methods_and_checks": ["In VASP, on few k-points. The energy to take the kicked atoms far away with every atom frozen, theirs and the slab's, as single points on the r²SCAN structure. The slab and the free atoms are each neutral, and each the lowest that a few starting spins led to. The other methods start from r²SCAN's electronic states, and only rVV10 has long-range dispersion. Nothing relaxes, so it's more than a desorption energy. It can't be measured."], "members": [{"member": "none: SiH from atom 48, with 3 bonds to Si", "r²SCAN": 7.1, "r²SCAN+rVV10": 7.25, "PBEsol": 7.16, "RPBE": 6.42, "HSE06": 7.18}, {"member": "1 in the cell, or 0.8 per nm²: SiI from atom 64, with 3 bonds to Si", "note": "Its own record lists doubts.", "r²SCAN": 6.42, "r²SCAN+rVV10": 6.69, "PBEsol": 6.44, "RPBE": 5.64, "HSE06": 6.5}, {"member": "2 in the cell, or 1.7 per nm²: SiI from atom 65, with 3 bonds to Si", "note": "Its own record lists doubts.", "r²SCAN": 6.42, "r²SCAN+rVV10": 6.7, "PBEsol": 6.44, "RPBE": 5.64, "HSE06": 6.5}, {"member": "4 in the cell, or 3.4 per nm²: SiI from atom 64, with 3 bonds to Si", "note": "Its own record lists doubts.", "r²SCAN": 6.42, "r²SCAN+rVV10": 6.73, "PBEsol": 6.43, "RPBE": 5.61, "HSE06": 6.48}, {"member": "6 in the cell, or 5.1 per nm²: SiI from atom 67, with 3 bonds to Si", "note": "Its own record lists doubts.", "r²SCAN": 6.1, "r²SCAN+rVV10": 6.45, "PBEsol": 6.12, "RPBE": 5.14, "HSE06": 6.14}, {"member": "8 in the cell, or 6.8 per nm²: SiI from atom 64, with 3 bonds to Si", "note": "Its own record lists doubts.", "r²SCAN": 5.94, "r²SCAN+rVV10": 6.32, "PBEsol": 5.96, "RPBE": 4.88, "HSE06": 5.96}], "agreement": {"margin": 0.1, "all methods": {"on_each_member's_sign": {"agree": 6, "disagree": 0}, "on_each_pair's_order": {"agree": 12, "disagree": 0, "too_close_to_tell": 3}}, "r²SCAN+rVV10 against r²SCAN": {"on_each_member's_sign": {"agree": 6, "disagree": 0}, "on_each_pair's_order": {"agree": 12, "disagree": 0, "too_close_to_tell": 3}, "mean_difference": 0.29, "mean_absolute_difference_as_percent_of_the_mean_size": 4.5, "mean_absolute_difference_in_changes_between_members_as_percent_of_their_mean_size": 21.0}, "PBEsol against r²SCAN": {"on_each_member's_sign": {"agree": 6, "disagree": 0}, "on_each_pair's_order": {"agree": 12, "disagree": 0, "too_close_to_tell": 3}, "mean_difference": 0.025, "mean_absolute_difference_as_percent_of_the_mean_size": 0.4, "mean_absolute_difference_in_changes_between_members_as_percent_of_their_mean_size": 3.7}, "RPBE against r²SCAN": {"on_each_member's_sign": {"agree": 6, "disagree": 0}, "on_each_pair's_order": {"agree": 12, "disagree": 0, "too_close_to_tell": 3}, "mean_difference": -0.845, "mean_absolute_difference_as_percent_of_the_mean_size": 13.2, "mean_absolute_difference_in_changes_between_members_as_percent_of_their_mean_size": 36.5}, "HSE06 against r²SCAN": {"on_each_member's_sign": {"agree": 6, "disagree": 0}, "on_each_pair's_order": {"agree": 12, "disagree": 0, "too_close_to_tell": 3}, "mean_difference": 0.06, "mean_absolute_difference_as_percent_of_the_mean_size": 0.9, "mean_absolute_difference_in_changes_between_members_as_percent_of_their_mean_size": 6.5}}}]}